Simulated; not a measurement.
{"formula": "CuAl3P2Se2", "space_group": "P-4m2", "property": "quasiparticle band gap", "method": {"name": "G₀W₀ from r²SCAN with the DFT code's correction for the incomplete basis, without phonons or spin–orbit coupling, but for the values that name the coupling", "program": "The DFT code, with the basis correction from", "known_error": "In our tests on 40 compounds of Cu, G₀W₀ from r²SCAN with the basis correction and the self-energy's diagonal alone missed 26 measured band gaps by 0.3 eV on average (by 14% in the median) and by 0.8 at worst, and was too wide in 6 and too narrow in 20. It lay from 0.19 eV below to 0.78 eV above the 14 measured optical gaps, which excitons can lower, and differed from them by 7% in the median. Spin–orbit coupling was included in those tests."}, "notes": ["For the gap with spin–orbit coupling, each band edge is moved as the coupling moves it in r²SCAN.", "Excitons absorb light below this gap: by some tens of meV in a covalent semiconductor, by up to several tenths of an eV in an oxide, and by 1 to 4 eV where molecular ions or separate groups, such as NO₂⁻ or VO₄³⁻, hold them."], "values": {"band_gap_eV": 2.16, "gap_type": "direct, or nearly so", "valence_top_at": "Γ", "conduction_bottom_at": "Γ", "least_direct_gap_eV": 2.16, "numerical_error_eV": 0.25, "quasiparticle_weight_at_valence_top": 0.73, "quasiparticle_weight_at_conduction_bottom": 0.79, "gap_between_the_same_states_in_r²SCAN_eV": 1.21, "gap_between_the_same_states_with_bare_exchange_eV": 9.6, "band_gap_with_spin_orbit_eV": 2.14, "least_direct_gap_with_spin_orbit_eV": 2.14}, "structure": {"cell": {"a": 3.891, "c": 11.126}, "sites": [["Cu", "1a", 0, 0, 0], ["Al", "1d", 0, 0, 0.5], ["Al", "2f", 0.5, 0.5, 0.2558], ["P", "2g", 0, 0.5, 0.3773], ["Se", "2g", 0, 0.5, 0.8731]], "relaxed_in": "r²SCAN", "starting_structure": "a calculated one, made by putting other elements into a structure from the Materials Project or the Crystallography Open Database and relaxing it with the learned potential PET-OMat"}, "ground_state": {"method": "r²SCAN", "program": "dft", "energy_above_hull_meV_per_atom": 6, "band_gap_eV": 1.2, "magnetic_order": "none"}, "notes_on_the_results": {"notes": ["Other k-points, in another valley or along a flat band, lie so near an edge in energy that whether the gap is direct is too close to tell. Taken at face value, the conduction band is 0.04 eV higher at Z than at Γ.", "In r²SCAN the conduction-band bottom is at Z, where G₀W₀'s band is too near its own bottom to tell which is lower.", "On 72 k-points, with the screening and the empty bands cut off at 100 eV, G₀W₀'s gap is an unconverged 1.58 eV between the final edge states. Extrapolating the mesh, from 36 and 72 points, changes that by 0.00 eV. The DFT code's own correction for the incomplete basis, taken from two further runs on that finer mesh, one without it and one with it and with the program's own choice of bands and screening cutoff, changes it by +0.57 eV. The numerical error is about ±0.25 eV, mostly from the basis. The basis's share of that error isn't measured for this crystal, but is taken as 40% of the correction, and at least 0.25 eV.", "The compact d levels of Cu converge very slowly with the basis in GW, so where they form a band edge, the gap rests on the DFT code's correction for that basis, and may be off by a few tenths of an eV.", "Spin–orbit coupling changes r²SCAN's gap by under 0.02 eV.", "As is usual, this G₀W₀ takes only the self-energy's diagonal, and linearises the quasiparticle equation. The weights Z are from the runs without the basis correction.", "The DFT code gives the quasiparticle levels and their correction for the basis, and our own scripts extrapolate them in k-points and interpolate them onto a denser mesh of k-points."]}, "run_times": {"this_property": ["G₀W₀@r²SCAN quasiparticle energies with their ground state, 2 runs (8 atoms, 417 bands, 100 eV screening cutoff): 39 s (36 k-points) and 75 s (72 k-points) on 4 vCPUs (AMD EPYC).", "r²SCAN single point with band energies (8 atoms, 50 k-points, bands at 15 k-points): 10 s on 4 vCPUs (AMD EPYC).", "G₀W₀@r²SCAN quasiparticle energies without the basis correction, with their ground state (8 atoms, 72 k-points, 417 bands, 100 eV screening cutoff): 71 s on 4 vCPUs (Intel Xeon).", "G₀W₀@r²SCAN quasiparticle energies with the basis correction, with their ground state (8 atoms, 72 k-points, 253 bands, 100 eV screening cutoff): 58 s on 4 vCPUs (Intel Xeon).", "r²SCAN+SOC single point with band energies (8 atoms, 50 k-points, with a search for the band edges over many further k-points): 13 s on 16 vCPUs (AMD EPYC).", "Together these used 20 vCPU-minutes."]}}